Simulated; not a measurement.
{"formula": "Mn3Ni20P6", "space_group": "Fm-3m", "property": "phonon spectrum", "method": {"name": "harmonic phonons by finite displacements in r²SCAN", "program": "The DFT code for the forces and phonopy 4.13 for the interpolation, with our own scripts for the force constants and sums", "known_error": "In our tests on crystals that r²SCAN makes magnetic metals, the highest optical frequency at Γ, without any longitudinal shift, was typically 4% from the measured one and at worst 19% (12 crystals), but it gave a stable ferromagnet (hcp Co) a large imaginary mode in two programs."}, "notes": ["The force constants are from frozen waves at 3 distinct wavevectors, on a superlattice that is at least 15 Å across.", "The k-mesh stands for a supercell 46 Å across, and not the 48 or more that we aim at in a metal, to keep within our limits on one calculation's memory and time.", "The electrons are smeared by 0.15 eV, which weakens any anomaly that comes from the Fermi surface.", "The sums over the modes are given whether or not the crystal survives to each temperature, and leave out anharmonicity, thermal expansion, the electrons' part and the spins' part.", "The k-points can move a metal's low modes far: in our tests a denser mesh raised one by half in one metal, and made a large imaginary one real in another.", "An instability that the Fermi surface causes between the calculated wavevectors could be missed, as could a weak one to a uniform strain.", "The Debye temperature is that of a Debye spectrum with the same mean frequency, and can lie far from the usual one, which rests on the sound waves.", "The dispersion's lines are in the reciprocal axes of the conventional cell, and run from Γ up to the wave that doubles the primitive cell. A point with * is interpolated, which is least sure for the lowest branches, and can make a real mode imaginary.", "The remaining notes are on the crystal's structure and ground state.", "r²SCAN can give a metal moments that are too large, or that the real one lacks, and can choose the wrong order."], "structure": {"cell": {"a": 10.956}, "sites": [["Mn", "4a", 0, 0, 0], ["Mn", "8c", 0.25, 0.25, 0.25], ["Ni", "32f", 0.3828, 0.3828, 0.3828], ["Ni", "48h", 0, 0.1745, 0.1745], ["P", "24e", 0.2644, 0, 0]], "relaxed_in": "r²SCAN", "starting_structure": "a calculated one from the Materials Project"}, "values": {"has_imaginary_modes": false, "highest_frequency_cm-1": 465, "optical_frequencies_at_gamma_cm-1": [82, 82, 82, 84, 84, 104, 104, 104, 108, 108, 108, 112, 119, 119, 119, 125, 125, 125, 131, 131, 131, 135, 135, 135, 143, 143, 143, 151, 151, 170, 186, 186, 190, 190, 190, 200, 200, 200, 202, 202, 202, 205, 209, 209, 209, 219, 219, 219, 231, 231, 231, 231, 231, 231, 232, 257, 257, 257, 259, 259, 263, 263, 263, 272, 283, 283, 380, 380, 383, 383, 383, 399, 446, 446, 446, 449, 449, 449, 454, 454, 454, 464, 464, 464], "frequencies_at_zone_boundary_cm-1": {"L": [65, 65, 66, 66, 82, 86, 86, 92, 92, 97, 108, 108, 109, 109, 110, 113, 115, 118, 121, 121, 125, 141, 141, 145, 145, 145, 146, 146, 152, 163, 164, 164, 171, 175, 181, 181, 186, 190, 190, 196, 196, 197, 200, 200, 209, 212, 212, 213, 213, 217, 217, 225, 227, 227, 227, 232, 232, 233, 241, 260, 260, 264, 266, 266, 268, 268, 269, 271, 271, 378, 378, 380, 381, 381, 403, 441, 444, 444, 449, 449, 454, 456, 456, 460, 460, 464, 464], "X": [67, 75, 75, 76, 76, 85, 87, 87, 90, 98, 104, 104, 104, 104, 112, 113, 116, 128, 128, 128, 129, 129, 132, 145, 151, 151, 157, 158, 159, 165, 173, 173, 174, 178, 178, 178, 187, 191, 192, 194, 194, 195, 199, 199, 201, 201, 204, 206, 217, 217, 225, 228, 228, 228, 229, 230, 234, 234, 238, 248, 248, 257, 263, 267, 268, 269, 269, 272, 288, 374, 378, 380, 381, 381, 407, 441, 441, 446, 447, 452, 452, 457, 457, 459, 459, 460, 465]}, "dispersion_cm-1": {"(ζ, 0, 0)": {"ζ = 0": [0, 0, 0, 82, 82, 82, 84, 84, 103, 103, 103, 109, 109, 109, 112, 119, 119, 119, 125, 125, 125, 131, 131, 131, 135, 135, 135, 143, 143, 143, 151, 151, 170, 186, 186, 190, 190, 190, 200, 200, 200, 202, 202, 202, 205, 209, 209, 209, 219, 219, 219, 231, 231, 231, 231, 231, 231, 232, 257, 257, 257, 259, 259, 263, 263, 263, 272, 283, 283, 379, 379, 383, 383, 383, 399, 446, 446, 446, 449, 449, 449, 454, 454, 454, 464, 464, 464], "ζ = 1/2*": [44, 44, 73, 80, 80, 83, 85, 88, 98, 98, 103, 103, 108, 111, 114, 114, 115, 118, 124, 124, 127, 131, 131, 138, 142, 146, 146, 148, 150, 156, 156, 157, 172, 182, 184, 184, 188, 188, 194, 194, 198, 200, 201, 201, 203, 203, 212, 212, 218, 218, 224, 228, 228, 229, 229, 233, 233, 236, 252, 252, 256, 259, 263, 266, 266, 266, 266, 272, 285, 377, 379, 381, 382, 382, 403, 443, 443, 446, 448, 451, 451, 455, 455, 460, 462, 462, 462], "ζ = 1": [67, 75, 75, 76, 76, 85, 87, 87, 90, 98, 104, 104, 104, 104, 112, 113, 116, 128, 128, 128, 129, 129, 132, 145, 151, 151, 157, 158, 159, 165, 173, 173, 174, 178, 178, 178, 187, 191, 192, 194, 194, 195, 199, 199, 201, 201, 204, 206, 217, 217, 225, 228, 228, 228, 229, 230, 234, 234, 238, 248, 248, 257, 263, 267, 268, 269, 269, 272, 288, 374, 378, 380, 381, 381, 407, 441, 441, 446, 447, 452, 452, 457, 457, 459, 459, 460, 465]}, "(ζ, ζ, 0)": {"ζ = 0": [0, 0, 0, 82, 82, 82, 84, 84, 103, 103, 103, 109, 109, 109, 112, 119, 119, 119, 125, 125, 125, 131, 131, 131, 135, 135, 135, 143, 143, 143, 151, 151, 170, 186, 186, 190, 190, 190, 200, 200, 200, 202, 202, 202, 205, 209, 209, 209, 219, 219, 219, 231, 231, 231, 231, 231, 231, 232, 257, 257, 257, 259, 259, 263, 263, 263, 272, 283, 283, 379, 379, 383, 383, 383, 399, 446, 446, 446, 449, 449, 449, 454, 454, 454, 464, 464, 464], "ζ = 1/2*": [59, 60, 72, 78, 79, 87, 87, 93, 93, 98, 99, 107, 107, 109, 111, 116, 117, 118, 123, 124, 124, 137, 140, 143, 145, 146, 146, 152, 152, 158, 161, 169, 173, 176, 176, 181, 188, 190, 192, 193, 195, 196, 201, 204, 209, 210, 211, 211, 213, 218, 223, 225, 226, 229, 229, 231, 232, 238, 239, 244, 259, 264, 265, 265, 268, 268, 271, 272, 278, 377, 378, 380, 381, 381, 404, 442, 443, 444, 449, 450, 452, 456, 456, 460, 461, 462, 465], "ζ = 1": [67, 75, 75, 76, 76, 85, 87, 87, 90, 98, 104, 104, 104, 104, 112, 113, 116, 128, 128, 128, 129, 129, 132, 145, 151, 151, 157, 158, 159, 165, 173, 173, 174, 178, 178, 178, 187, 191, 192, 194, 194, 195, 199, 199, 201, 201, 204, 206, 217, 217, 225, 228, 228, 228, 229, 230, 234, 234, 238, 248, 248, 257, 263, 267, 268, 269, 269, 272, 288, 374, 378, 380, 381, 381, 407, 441, 441, 446, 447, 452, 452, 457, 457, 459, 459, 460, 465]}, "(ζ, ζ, ζ)": {"ζ = 0": [0, 0, 0, 82, 82, 82, 84, 84, 103, 103, 103, 109, 109, 109, 112, 119, 119, 119, 125, 125, 125, 131, 131, 131, 135, 135, 135, 143, 143, 143, 151, 151, 170, 186, 186, 190, 190, 190, 200, 200, 200, 202, 202, 202, 205, 209, 209, 209, 219, 219, 219, 231, 231, 231, 231, 231, 231, 232, 257, 257, 257, 259, 259, 263, 263, 263, 272, 283, 283, 379, 379, 383, 383, 383, 399, 446, 446, 446, 449, 449, 449, 454, 454, 454, 464, 464, 464], "ζ = 1/4*": [39, 39, 74, 77, 77, 82, 86, 86, 98, 98, 106, 108, 108, 112, 115, 115, 115, 117, 118, 121, 121, 136, 139, 139, 142, 142, 144, 144, 145, 151, 155, 155, 172, 181, 186, 186, 188, 188, 193, 198, 198, 200, 201, 201, 207, 211, 211, 211, 218, 218, 221, 227, 228, 228, 229, 232, 232, 238, 244, 258, 258, 262, 262, 263, 266, 266, 270, 278, 278, 379, 379, 381, 382, 382, 402, 443, 445, 445, 450, 450, 452, 455, 455, 458, 462, 462, 465], "ζ = 1/2": [65, 65, 66, 66, 82, 86, 86, 92, 92, 97, 108, 108, 109, 109, 110, 113, 115, 118, 121, 121, 125, 141, 141, 145, 145, 145, 146, 146, 152, 163, 164, 164, 171, 175, 181, 181, 186, 190, 190, 196, 196, 197, 200, 200, 209, 212, 212, 213, 213, 217, 217, 225, 227, 227, 227, 232, 232, 233, 241, 260, 260, 264, 266, 266, 268, 268, 269, 271, 271, 378, 378, 380, 381, 381, 403, 441, 444, 444, 449, 449, 454, 456, 456, 460, 460, 464, 464]}}, "density_of_states": {"bin_width_cm-1": 25, "percent_of_modes": [0, 0, 3, 8, 11, 9, 7, 10, 10, 10, 9, 1, 0, 0, 0, 6, 1, 5, 9]}, "mean_frequency_cm-1": 227, "mean_frequency_by_element_cm-1": {"Mn": 158, "Ni": 192, "P": 376}, "debye_temperature_of_the_mean_frequency_K": 435, "widest_gap_cm-1": 86, "branch_groups": [{"branches": 69, "range_cm-1": [0, 288], "kinetic_energy_percent": {"Ni": 81, "Mn": 13}}, {"branches": 5, "range_cm-1": [374, 383], "kinetic_energy_percent": {"P": 71, "Ni": 29}}, {"branches": 1, "range_cm-1": [399, 407], "kinetic_energy_percent": {"P": 81, "Ni": 18}}, {"branches": 12, "range_cm-1": [441, 465], "kinetic_energy_percent": {"P": 82, "Ni": 18}}], "zero_point_energy_meV_per_atom": 42.1, "vibrational_free_energy_meV_per_atom": {"50 K": 42, "100 K": 39, "200 K": 25, "298 K": 1, "600 K": -114, "1000 K": -324}, "vibrational_entropy_J_per_K_mol_atoms": {"50 K": 2.0, "100 K": 8.0, "200 K": 19.3, "298 K": 27.7, "600 K": 44.0, "1000 K": 56.5}, "isochoric_heat_capacity_J_per_K_mol_atoms": {"50 K": 4.9, "100 K": 12.5, "200 K": 19.7, "298 K": 22.2, "600 K": 24.2, "1000 K": 24.7}, "isochoric_specific_heat_at_298_K_J_per_g_K": 0.422, "mean_on_site_force_constant_N_per_m": {"Mn": 87, "Ni": 154, "P": 281}, "rms_displacement_along_one_axis_at_298_K_Å": {"Mn": 0.086, "Ni": 0.083, "P": 0.066}, "rms_displacement_along_one_axis_at_0_K_Å": {"Mn": 0.046, "Ni": 0.043, "P": 0.042}}, "ground_state": {"method": "r²SCAN", "program": "dft", "energy_above_hull_meV_per_atom": 0, "magnetic_order": "ferromagnetic"}, "notes_on_the_results": {"notes": ["The zone's boundary is listed only where a wave doubles the cell. The softest mode there has 88% of its kinetic energy on Ni, and moves the atoms mostly across the wavevector. Ni moves furthest.", "The forces are those of its calculated ferromagnetic order at 0 K."]}, "run_times": {"this_property": ["r²SCAN single point, 26 runs (spin-polarised): from 37 s (29 atoms, 6×6×6 k-mesh) to 20 min (58 atoms, 108 k-points) on 16 vCPUs, summing to 4.4 h.", "phonopy, phonon spectrum and thermal properties from given force constants (29 atoms): 3 s on 4 vCPUs (AMD EPYC).", "phonopy, phonon density of states from given force constants (29 atoms): 3 s on 4 vCPUs (AMD EPYC).", "phonopy, phonon dispersion from given force constants (29 atoms): 2 s on 4 vCPUs (AMD EPYC).", "Together these used 70 vCPU-hours."]}}